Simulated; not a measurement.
{"formula": "Sc3VRu4", "space_group": "P4/mmm", "property": "Bader charges", "method": {"name": "r²SCAN, with Bader's analysis of the density", "program": "our DFT code", "known_error": "In our tests on over 100 crystals, our DFT code's and VASP's mean charges of an element differed by 0.01 e in the median, and by about 0.3 e at most, in perchlorates, where our DFT code's match a calculation with all the electrons."}, "notes": ["Sites are numbered by element in the order of the structure's list, and are given only where an element's atoms differ by 0.05 e or more.", "A Bader charge is not an oxidation state: in a salt it's usually smaller, and in an alloy it also counts how the atoms share the space.", "Our own script averages the atoms' charges, and gives any maximum of the density on a bond between two like atoms of a non-metal or metalloid to those atoms.", "Electrons between the atoms, as in an electride, count as an atom's unless the density has a maximum there."], "structure": {"cell": {"a": 3.121, "c": 12.727}, "sites": [["Sc", "1a", 0, 0, 0], ["Sc", "2g", 0, 0, 0.2515], ["V", "1b", 0, 0, 0.5], ["Ru", "2h", 0.5, 0.5, 0.1285], ["Ru", "2h", 0.5, 0.5, 0.3894]], "relaxed_in": "r²SCAN", "starting_structure": "a calculated one from the Alexandria database"}, "values": {"mean_charges_e": {"Sc": 1.48, "V": 1.14, "Ru": -1.39}, "charges_of_unlike_sites_e": {"Ru1": -1.52, "Ru2": -1.26}, "mean_basin_volumes_Å3": {"Sc": 9.8, "V": 9.8, "Ru": 21.2}}, "ground_state": {"method": "r²SCAN", "program": "our DFT code", "energy_above_hull_meV_per_atom": 9, "magnetic_order": "none"}, "run_times": {"this_property": ["Our DFT code, r²SCAN single point with Bader charges (8 atoms, 726 k-points): 20 s on 4 vCPUs (AMD EPYC)."]}}